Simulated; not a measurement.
{"defect": "a vacancy of O", "passivant": "H", "place": "0.3 Å into the Si from interface 1, Si(001) under SiO₂", "stack": "SiO₂ on Si(001)", "series": ["H at the O vacancy of amorphous SiO₂ in a stack of SiO₂ on Si(001), by its depth at interface 1, Si(001) under SiO₂"], "model": "The clean cell has 258 atoms and is 12.2 × 12.2 Å in the plane. It repeats 18 Å of Si and 12 Å of amorphous SiO₂, with no vacuum. In the plane the Si has r²SCAN's lattice constant (a = 5.444 Å). The film is one small, fully bonded network of about 2.3 g/cm³, which stands in for the glass. The channel's atoms with one, two and three bonds to O number 2, 6 and 2 at interface 1, and 4, 5 and 2 at interface 2. The cell is one of 48 networks that were annealed by switching bonds under a model of springs, with six H atoms on chosen sorts of site. The learned potential PET-MAD relaxed the lowest, and r²SCAN chose among eight for a low energy, a clean gap, a small field in the channel and a usual density. The cell was aged until 47 anneals and pushes with PET-MAD proposed nothing that r²SCAN put 0.01 eV lower. r²SCAN then relaxed its atoms and its period. A real interface has many local structures, and this is only one.", "method": "Plane-wave PAW DFT in our DFT code, with waves that fade out about a cutoff of 510 eV and end at 561, the one k-point (¼, ¼, ¼) and 0.01 eV of Gaussian smearing. The meta-GGA r²SCAN and the screened hybrid HSE06 each relaxed all the atoms, at a fixed lattice. The learned potential PET-MAD, which knows no charge, relaxed 48 starts of the bare defect and 50 with the passivant, and proposed their forms. Rough neutral single points, and then the relaxed states' orbitals, suggested which charges could be stable with the Fermi level between about -1.6 and 2.7 eV on HSE06's scale below. No charge past ±4 was tried, nor past ±2 in a cell that differs from the clean one only by an O atom or an added H. r²SCAN relaxed the likeliest forms, and any that were built by rule, with the charge +2, +1 or 0 when bare and +3, +1, 0 or −1 with the passivant. In each charge that the bare defect or the passivated one held, it also relaxed any new form among the lowest two that another learned potential found from those forms and 32 or more distortions. For the bare and the passivated defect that search had two rounds, whose starts and forms are counted together, repeats included. The second had more and other distortions, and handed up to twice as many forms to r²SCAN. HSE06 relaxed the lowest of them, and further starts. Each charge's lowest state was then solved again with a free spin and a search for lower electronic states. A charge counts only if it stays at the defect, and its periodic images are removed by this study's own solution of Komsa and Pasquarello's model for layered dielectrics. The single points are only of the charges that HSE06 holds. So small a cell can't show a shallow level. A layer's band edges are calculated apart, in the same functional on a k-mesh, and lined up by the potential at its inner atoms. They are the bulk material's, and lack a thin layer's confinement, though a monolayer's are those of the lone sheet. A crystal's have r²SCAN's shift from spin–orbit coupling, which nothing else has, and a glass's lie in the tails of its bands. No energy has vibrations or temperature.", "known_errors": "Against 10 measured activation energies of H₂'s reaction with dangling bonds and of the H's loss, with zero-point terms, HSE06 was 0.35 eV off on average (16% of their size). That missed our marks, but beat predicting no change between like cases. The others' mean misses were: HISS 0.36 eV (17%), r²SCAN 0.39 eV (18%). At the Si and Ge of a channel, its barriers counted from H₂ in the gas were on average 0.33 eV too low (21%), and its energies to free an H atom 0.48 eV too high (18%). Some of the measured barriers count from H₂ dissolved in the oxide, which could move that first error by 0.1 eV (6%) either way. Those are all in Si, SiGe, SiC or SiO₂, and no other material's, passivant's or step's energy was checked. r²SCAN's anharmonic X–H stretches were on average 2.6% from 12 measured ones, some of them on free surfaces. That failed our check, as it did no better between like cases than predicting no change. Against 10 measured levels of dangling bonds at Si and SiC under SiO₂, HSE06 was 0.58 eV off on average (28% of the gap). That failed our check, as it did no better between like cases than predicting no change. On Si its +1/0 levels were on average 0.31 eV too low (28%), and its 0/−1 levels 0.13 eV too high (12%). On SiC those of a C adatom over a second-layer C, which may not be the measured centre, were 2.01 eV too high (62%). Against 46 measured levels of main-group defects in bulk crystals, placed in the middle of such stacks' channels, HSE06 gave a value for 43, and was 0.13 eV off on average (7% of the gap). That missed our marks, but beat predicting no change between like cases. Against 24 measured levels of transition metals placed likewise, HSE06 was 0.18 eV off on average (13% of the gap). That passed our check. Against 9 measured levels in insulators, which are less surely assigned, HSE06 gave a value for 7, and was 0.54 eV off on average (8% of the insulator's calculated gap), mostly too low. That missed our marks, but beat predicting no change between like cases. Against 36 measured valence offsets at insulators, HSE06 was 0.73 eV off on average (36% of their size), mostly too low. That missed our marks, but beat predicting no change between like cases. HSE06's isotropic hyperfine couplings were a median of 22% from 9 measured ones. That missed our marks, but beat predicting no change between like cases. This stack's HSE06 barrier for holes from Si into amorphous SiO₂, as a mean over its interfaces, is 0.74 eV (17%) under the median of 4 laboratories' measurements. This stack's HSE06 barrier for electrons from the valence edge of Si into amorphous SiO₂, as a mean over its interfaces, is 0.49 eV (12%) under the median of 2 laboratories' measurements. A 4×4 k-mesh moved r²SCAN's formation energies of seven defects by up to 0.03 eV (about 1%) in a stack on Si that is 12 Å wide, and a Si vacancy's by 0.18 eV (about 5%) in one of 11 Å. The search for forms had one round unless the method says two, and it can miss a lower one, above all in a glass. After one round, a harder search put some charge over 0.1 eV lower in r²SCAN in 18 of 70 random defects, by 0.55 eV on average (19% of those formation energies) and up to 1.3. After two, a third round did so in 8 of 50 others, by 0.47 eV on average (23% of those formation energies) and up to 1.0. A state with fewer than two unpaired electrons had our DFT code's light search for lower electronic states, and its standard one lowered none of 180 such states. In 139 defects, VASP's r²SCAN levels on the same structures differed by 0.02 eV on average (0.8% of the first layer's HSE06 gap). In 73 cases drawn at random, a wider search from another seed found a passivated form over 0.1 eV lower in r²SCAN for 21, by up to 3.44 eV (74% of its binding energy). In 69 cases, VASP's r²SCAN binding energy on the same structures differed by 0.03 eV on average (0.5%).", "notes": ["The lone interstitial: In HSE06's charge +1 it brings the new bond O223–H259. In HSE06's charge −1 it brings the new bonds O140–Si149 and H141–H259. In HSE06's charge −1 one of the stack's own H atoms has left its bond (O140–H141) to form H₂, which makes another defect. Its energy and levels include that reaction.", "Bare: In HSE06 these atoms have left their sites in the clean stack, by up to 1.7 Å: in charge +2, O256. The energies and levels of such a charge include that rearrangement.", "Bare: In HSE06's charge +2 the defect's rebonding has left Si123 short of a bond, about 6 Å away and 1.6 Å into the Si from interface 1, Si(001) under SiO₂. A carrier on such an atom counts as staying at the defect, but the place given and the model of the images don't follow it there. ", "Bare: At a level outside the gap of Si, one of the two charges would in time give its carrier to those bands. It stays at the defect here, since this thin cell's gap is wider or its own atoms hold it.", "With the passivant: The defect may have further levels in its own layer's wider gap, since a charge whose orbital lies in the bands of Si can't be kept on it here.", "With the passivant: In charge 0 it lies 0.8 Å into the amorphous SiO₂ from interface 1, Si(001) under SiO₂.", "The interstitial H that some binding energies count from isn't at the named place in every charge. In HSE06 its charge +1 lies 5.7 Å into the amorphous SiO₂ and its charge −1 lies 5.5 Å into the amorphous SiO₂."], "conventions": "Edges, levels and orbitals count from each functional's own valence edge of Si, where that layer comes nearest to the bare defect, though a lone interstitial inside that layer counts from the edge at its own place. A built-in field makes that edge vary with depth, which moves any energy that changes the charge. A binding energy is what it takes to remove the passivant, and a reaction energy is negative where passivation gives energy off. An energy at an edge or at mid-gap has the Fermi level there in Si, and each defect in its lowest held charge. Atoms keep their numbers in the clean stack, added ones follow those, and z runs across the layers. Each near atom is at its periodic image nearest the defect, so a bond may cross the cell's edge. An IAO charge is an atom's charge in our DFT code's intrinsic atomic orbitals.", "band_edges_eV": {"HSE06": {"Si": {"valence": 0.0, "conduction": 1.13}, "amorphous SiO₂": {"valence": -3.6, "conduction": 3.87}}, "HISS": {"Si": {"valence": 0.0, "conduction": 1.41}, "amorphous SiO₂": {"valence": -4.1, "conduction": 4.45}}, "TASK": {"Si": {"valence": 0.0, "conduction": 1.0}, "amorphous SiO₂": {"valence": -3.39, "conduction": 5.1}}, "r²SCAN": {"Si": {"valence": 0.0, "conduction": 0.76}, "amorphous SiO₂": {"valence": -3.01, "conduction": 3.35}}, "G₀W₀ from HSE06, in the bulk crystal, on HSE06's scale, with no like correction to the defect's levels": {"known_error": "G₀W₀'s edges aren't shown to be better than the hybrids'. It has no vertex terms or vibrations, its gap of Si is 1.41 eV, or 26% over the 1.12 measured at room temperature, and a start from r²SCAN made seven crystals' gaps 6 to 15% narrower.", "Si": {"valence": -0.55, "conduction": 0.86}}}, "binding_energy_eV": {"against a free H atom": {"with both in charge +1": {"HSE06": 4.69, "HISS": 4.85, "r²SCAN": 4.73}, "with both in charge 0": {"HSE06": 1.19, "HISS": 1.24, "r²SCAN": 1.35}, "at the valence edge": {"HSE06": 1.9, "HISS": 2.1, "r²SCAN": 1.78}, "at mid-gap": {"HSE06": 1.34, "HISS": 1.4, "r²SCAN": 1.4}, "at the conduction edge": {"HSE06": 1.34, "HISS": 1.28, "r²SCAN": 1.35}}, "against interstitial H, as found at one place 2.3 Å into the amorphous SiO₂": {"at the valence edge, where HSE06 gives that the charge +1": {"HSE06": 0.58, "r²SCAN": 0.72}, "at mid-gap, where HSE06 gives that the charge +1": {"HSE06": 0.58, "r²SCAN": 0.58}, "at the conduction edge, where HSE06 gives that the charge −1": {"HSE06": 0.31, "r²SCAN": 0.16}}}, "reaction_energy_at_mid-gap_eV": {"exchanging atoms with H₂ molecules": {"HSE06": 0.93, "HISS": 0.86, "r²SCAN": 0.93}}, "effect on the gap of Si": {"bare, it is neutral across the gap; with the passivant, it has a deep level in the gap": ["HSE06", "HISS", "TASK", "r²SCAN"]}, "lowest_held_charges_as_the_Fermi_level_rises_through_that_gap": {"bare": {"HSE06": ["0"], "HISS": ["0"], "TASK": ["0"], "r²SCAN": ["0"]}, "passivated": {"HSE06": ["+1", "0", "−1"], "HISS": ["+1", "0", "−1"], "TASK": ["+1", "0", "−1"], "r²SCAN": ["+1", "0"]}}, "charge_transition_levels_eV": {"bare": {"+2/+1, which are never the lowest together in HSE06": {"HSE06": 0.07}, "+2/0": {"HSE06": -1.36, "HISS": -1.3, "TASK": -1.77, "r²SCAN": -1.58}, "+1/0, which are never the lowest together in HSE06": {"HSE06": -2.79, "HISS": -2.75, "TASK": -2.9, "r²SCAN": -2.95}}, "passivated": {"+1/0": {"HSE06": 0.71, "HISS": 0.86, "TASK": 0.52, "r²SCAN": 0.42}, "0/−1": {"HSE06": 0.97, "HISS": 1.36, "TASK": 0.96, "r²SCAN": 0.8}}}, "agreement_of_the_functionals": {"spread_of_the_binding_energy_at_mid-gap": "0.06 eV, or 4% of HSE06's binding energy", "all_give_the_reaction_with_the_elements_one_sign": true}, "bare_at_mid-gap_in_HSE06": [{"charge": "0", "net_spin_moment_mu_B": 0, "atoms": [{"atom": "Si158", "bonds_angstrom": {"O197": 1.611, "O225": 1.614, "O238": 1.622, "Si121": 2.37}, "bond_angles_degrees": [102.9, 107.4, 107.9, 109.1, 114.2, 115.1], "iao_charge": 1.46, "iao_charge_in_the_clean_stack": 1.83}, {"atom": "Si121", "bonds_angstrom": {"O196": 1.646, "Si114": 2.368, "Si158": 2.37, "Si119": 2.439}, "bond_angles_degrees": [98.7, 105.8, 106.6, 107.4, 115.9, 123.0], "iao_charge": 0.48, "iao_charge_in_the_clean_stack": 1.06}], "distances_across_the_defect_angstrom": {"Si158–Si121": 2.37}, "new_bonds_angstrom": {"Si121–Si158": 2.37}, "largest_move_of_a_host_atom_angstrom": {"within 5 Å": 0.51, "beyond": 0.2}, "included_correction_for_periodic_images_eV": 0.0}], "passivated_in_HSE06": [{"charge": "+1", "net_spin_moment_mu_B": 0, "atoms": [{"atom": "H259", "bonds_angstrom": {"Si158": 1.579, "Si121": 1.662}, "bond_angles_degrees": [139.8]}, {"atom": "Si158", "bonds_angstrom": {"O225": 1.575, "O197": 1.577, "H259": 1.579, "O238": 1.58}, "bond_angles_degrees": [97.5, 105.0, 106.0, 114.5, 114.6, 116.4], "iao_charge": 1.75, "iao_charge_in_the_clean_stack": 1.83}, {"atom": "Si121", "bonds_angstrom": {"O196": 1.617, "H259": 1.662, "Si114": 2.336, "Si119": 2.398}, "bond_angles_degrees": [94.0, 95.3, 108.8, 115.1, 115.4, 121.5], "iao_charge": 0.81, "iao_charge_in_the_clean_stack": 1.06}], "distances_across_the_defect_angstrom": {"Si158–Si121": 3.04}, "new_bonds_angstrom": {"Si121–H259": 1.66, "Si158–H259": 1.58}, "largest_move_of_a_host_atom_angstrom": {"within 5 Å": 0.28, "beyond": 0.11}, "localised_orbitals": [{"eV": 1.17, "spin": "both", "filling": 0.0, "share_on_the_near_atoms": 0.38, "largest_shares": {"H259": 0.06, "Si104": 0.03, "Si110": 0.03}}], "included_correction_for_periodic_images_eV": 0.09, "near_atoms_angstrom": {"Si158": [0.34, -0.42, 0.07], "O197": [0.13, 1.0, -0.57], "O238": [-0.95, -1.33, 0.09], "O225": [1.23, -0.43, 1.37], "H259": [1.25, -1.03, -1.08], "Si130": [-0.1, 1.75, -2.02], "Si165": [1.36, 0.25, 2.86], "O243": [-0.03, 0.94, 3.24], "Si121": [1.47, -2.46, -1.89], "O195": [-3.52, 0.97, -0.88], "O196": [1.85, -3.29, -0.56], "O203": [-2.92, -1.97, 1.64], "Si119": [-0.51, -2.95, -3.15], "O255": [-3.53, 2.16, 1.41], "Si152": [-0.96, 1.54, 4.42], "Si172": [-4.34, 2.02, 0.02], "O230": [-2.14, 2.33, 3.69], "Si114": [3.29, -1.71, -3.15], "Si159": [-3.23, 3.02, 2.75]}}, {"charge": "0", "net_spin_moment_mu_B": 1, "atoms": [{"atom": "H259", "bonds_angstrom": {"Si158": 1.462}, "iao_charge": -0.18}, {"atom": "Si158", "bonds_angstrom": {"H259": 1.462, "O197": 1.608, "O225": 1.617, "O238": 1.62}, "bond_angles_degrees": [106.2, 108.4, 108.9, 109.7, 111.1, 112.3], "iao_charge": 1.56, "iao_charge_in_the_clean_stack": 1.83}, {"atom": "Si121", "bonds_angstrom": {"O196": 1.647, "Si114": 2.33, "Si119": 2.38}, "bond_angles_degrees": [110.9, 112.3, 119.5], "iao_charge": 0.55, "iao_charge_in_the_clean_stack": 1.06}], "distances_across_the_defect_angstrom": {"Si158–Si121": 3.69}, "new_bonds_angstrom": {"Si158–H259": 1.46}, "largest_move_of_a_host_atom_angstrom": {"within 5 Å": 0.81, "beyond": 0.12}, "hirshfeld_spins": {"Si121": 0.54}, "hyperfine_couplings_MHz": [{"atom": "Si121", "isotope": "Si-29", "isotropic": -463.5, "principal_values": [-596.3, -399.0, -395.2]}, {"atom": "Si104", "isotope": "Si-29", "isotropic": -51.6, "principal_values": [-61.0, -47.9, -45.9]}, {"atom": "Si110", "isotope": "Si-29", "isotropic": -47.1, "principal_values": [-55.6, -43.6, -42.1]}, {"atom": "O196", "isotope": "O-17", "isotropic": -30.8, "principal_values": [-46.2, -23.5, -22.6]}], "localised_orbitals": [{"eV": 0.04, "spin": "up", "filling": 1.0, "share_on_the_near_atoms": 0.68, "largest_shares": {"Si121": 0.42, "Si114": 0.07, "Si119": 0.07}}], "included_correction_for_periodic_images_eV": 0.0}, {"charge": "−1", "net_spin_moment_mu_B": 0, "atoms": [{"atom": "H259", "bonds_angstrom": {"Si121": 1.702}, "iao_charge": -0.28}, {"atom": "Si158", "bonds_angstrom": {"O197": 1.625, "O225": 1.625, "O238": 1.636, "Si121": 2.326}, "bond_angles_degrees": [105.4, 105.7, 106.1, 108.0, 112.1, 118.8], "iao_charge": 1.41, "iao_charge_in_the_clean_stack": 1.83}, {"atom": "Si121", "bonds_angstrom": {"H259": 1.702, "O196": 1.744, "Si158": 2.326, "Si114": 2.348, "Si119": 2.401}, "iao_charge": 0.38, "iao_charge_in_the_clean_stack": 1.06}], "distances_across_the_defect_angstrom": {"Si158–Si121": 2.33}, "new_bonds_angstrom": {"Si121–Si158": 2.33, "Si121–H259": 1.7}, "largest_move_of_a_host_atom_angstrom": {"within 5 Å": 0.42, "beyond": 0.23}, "included_correction_for_periodic_images_eV": 0.08}], "hydrogen's_vibrations_in_r²SCAN": {"charge": "+1", "harmonic_modes_of_its_H_with_all_other_atoms_held_per_cm": [767, 1072, 1926], "their_zero_point_energy_eV": {"H": 0.233, "D": 0.165}}, "higher_forms_with_the_passivant": {"charge +1": {"HSE06": [{"eV_higher": 0.08, "net_spin_moment_mu_B": 0, "new_bonds_angstrom": {"Si119–H259": 1.63, "Si121–Si158": 2.36, "Si121–H259": 1.68}, "broken_bonds_angstrom": {"Si119–Si121": 3.28}}], "r²SCAN": [{"eV_higher": 0.09, "net_spin_moment_mu_B": 0, "new_bonds_angstrom": {"Si119–H259": 1.63, "Si121–Si158": 2.36, "Si121–H259": 1.68}, "broken_bonds_angstrom": {"Si119–Si121": 3.29}}, {"eV_higher": 0.34, "net_spin_moment_mu_B": 0, "new_bonds_angstrom": {"Si158–H259": 1.46}}, {"eV_higher": 0.4, "net_spin_moment_mu_B": 0, "new_bonds_angstrom": {"Si114–H259": 1.62, "Si121–Si158": 2.36, "Si121–H259": 1.6}, "broken_bonds_angstrom": {"Si114–Si121": 3.13}}, {"eV_higher": 0.51, "net_spin_moment_mu_B": 0, "new_bonds_angstrom": {"Si121–Si158": 2.38, "O197–H259": 0.97}}, {"eV_higher": 0.58, "net_spin_moment_mu_B": 0, "new_bonds_angstrom": {"Si121–Si158": 2.36, "O225–H259": 0.99}}, {"eV_higher": 0.63, "net_spin_moment_mu_B": 0, "new_bonds_angstrom": {"Si121–Si158": 2.39, "O196–H259": 0.98}}]}, "charge 0": {"r²SCAN": [{"eV_higher": 0.12, "net_spin_moment_mu_B": 1, "new_bonds_angstrom": {"Si158–H259": 1.46}}, {"eV_higher": 0.16, "net_spin_moment_mu_B": 1, "new_bonds_angstrom": {"Si158–H259": 1.47}}, {"eV_higher": 0.65, "net_spin_moment_mu_B": 1, "new_bonds_angstrom": {"Si119–H259": 1.66, "Si121–Si158": 2.36}}, {"eV_higher": 0.7, "net_spin_moment_mu_B": 1, "new_bonds_angstrom": {"Si114–H259": 1.81, "Si121–Si158": 2.33, "Si121–H259": 1.55}, "broken_bonds_angstrom": {"Si114–Si121": 3.21}}, {"eV_higher": 0.77, "net_spin_moment_mu_B": 1, "new_bonds_angstrom": {"Si121–H259": 1.47}}]}, "charge −1": {"HSE06": [{"eV_higher": 0.2, "net_spin_moment_mu_B": 0, "new_bonds_angstrom": {"Si158–H259": 1.46}}], "r²SCAN": [{"eV_higher": 0.16, "net_spin_moment_mu_B": 0, "new_bonds_angstrom": {"Si158–H259": 1.46}}, {"eV_higher": 0.27, "net_spin_moment_mu_B": 0, "new_bonds_angstrom": {"Si158–H259": 1.46}}, {"eV_higher": 1.68, "net_spin_moment_mu_B": 0, "new_bonds_angstrom": {"Si121–H259": 1.48, "Si130–Si158": 2.4}, "broken_bonds_angstrom": {"Si130–O197": 2.99}}]}}, "run_times": ["r²SCAN relaxation in our DFT code, 21 runs (258 to 259 atoms): 66 to 1,741 s each on 16 vCPUs (AMD EPYC, AMD EPYC 9755, Intel Xeon, Intel Xeon 6975P-C, Intel Xeon Platinum 8488C).", "search of the defect's forms with the learned potential PET-MAD, 6 runs (257 to 259 atoms): 324 to 567 s each on 16 vCPUs (AMD EPYC).", "r²SCAN single point with a search for lower states in our DFT code (258 atoms): 119 s on 16 vCPUs (AMD EPYC).", "r²SCAN rough single points on the proposed forms in our DFT code, 10 runs (257 to 259 atoms): 82 to 226 s each on 16 vCPUs (AMD EPYC 9755, Intel Xeon).", "r²SCAN relaxation in our DFT code, 51 runs (257 to 259 atoms): 11 to 31 s each on one H100.", "relaxations with a learned potential, and not DFT, 18 runs (257 to 259 atoms): 5 to 26 s each on one shared H100.", "r²SCAN single point with a search for lower states in our DFT code, 10 runs (257 to 259 atoms): 11 to 14 s each on one H100.", "HSE06 relaxation in our DFT code, 13 runs (257 to 259 atoms): 15 to 42 s each on one H100.", "HSE06 single point with a search for lower states in our DFT code (258 atoms): 34 s on one H200.", "HSE06 single point with a search for lower states in our DFT code, 9 runs (257 to 259 atoms): 34 to 38 s each on one H100.", "HISS single point with a search for lower states in our DFT code, 6 runs (257 to 258 atoms): 48 to 50 s each on one H100.", "HISS single point with a search for lower states in our DFT code (258 atoms): 60 s on one H200.", "TASK single point with a search for lower states in our DFT code, 6 runs (257 to 258 atoms): 12 to 14 s each on one H100.", "TASK single point with a search for lower states in our DFT code (258 atoms): 103 s on 16 vCPUs (AMD EPYC).", "r²SCAN displacements of hydrogen in our DFT code (258 atoms): 474 s on 16 vCPUs (Intel Xeon Platinum 8259CL)."]}